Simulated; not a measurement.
{"formula": "Ca(AsF6)2", "space_group": "P-4m2", "property": "Pockels effect", "method": {"name": "r²SCAN perturbation theory for χ⁽²⁾, the Raman tensors and the Born charges, and r²SCAN+rVV10 finite displacements for the vibrations at Γ, in a clamped cell at 0 K and at low optical frequency", "program": "The DFT code, with our own scripts for combining those by Veithen, Gonze and Ghosez's formula", "known_error": "In our tests of χ⁽²⁾, from which the electrons' part follows, on 17 crystals with gaps over 1.5 eV in r²SCAN, a main entry was typically 15% from the one measured with infrared light and at worst 3 times it, in NaNO₂, and small entries were far rougher."}, "notes": ["The electrons' response keeps r²SCAN's own gap, which is about 6.4 eV on its k-mesh, though a mesh can miss the band edges. The electrons' part of r doesn't rest on the vibrations, and is given for its own best directions.", "The remaining notes are on the crystal's structure and ground state.", "The gap of a halide in r²SCAN+rVV10 is typically 25 to 35% too narrow, by our tests."], "values": {"largest_r_pm_per_V": null, "largest_n3r_pm_per_V": null, "largest_n3r_over_the_permittivity_along_the_field_pm_per_V": null, "largest_electrons_part_pm_per_V": 0.39, "refractive_indices_for_light_polarised": {"across c": 1.392, "along c": 1.389}}, "structure": {"cell": {"a": 5.281, "c": 7.47}, "sites": [["Ca", "1a", 0, 0, 0], ["As", "2g", 0, 0.5, 0.2522], ["F", "2g", 0, 0.5, 0.0123], ["F", "2g", 0, 0.5, 0.4778], ["F", "8l", 0.2269, 0.2619, 0.2347]], "relaxed_in": "r²SCAN+rVV10", "starting_structure": "a calculated one from the Materials Project"}, "ground_state": {"method": "r²SCAN+rVV10", "program": "dft", "energy_above_hull_meV_per_atom": 42, "magnetic_order": "none"}, "notes_on_the_results": {"notes": ["No r is given. A vibration at Γ is imaginary, at 77i cm⁻¹, so in r²SCAN+rVV10 the crystal would distort, unless zero-point motion or heat holds it. The ions' response is given only at a minimum. That vibration's kinetic energy is 96% F. Moving the atoms along the vibration at 77i cm⁻¹ would lower the space group to Pm or C2, or further, depending on how its components are combined.", "The remaining notes are on the crystal's structure and ground state.", "The crystal lies 42 meV per atom above another structure of this formula, one built by analogy with a form of MnAs₂F₁₂, in space group I-42d."]}, "run_times": {"this_property": ["r²SCAN DFPT Raman tensors and χ⁽²⁾ with their ground state (15 atoms, 3×3×3 k-mesh, 48-point k-mesh for the density and further k-points of its own for the field's response): 18 s on 16 vCPUs (AMD EPYC).", "r²SCAN+rVV10 finite-difference Γ-point phonons with their ground state (15 atoms, 75 k-points): 53 s on 16 vCPUs (AMD EPYC).", "r²SCAN DFPT permittivity and Born charges with their ground state (15 atoms, 75 k-points, further k-points of its own for the field's response): 9 s on 16 vCPUs (AMD EPYC).", "Together these used 21 vCPU-minutes."]}}